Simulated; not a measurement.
{"formula": "Mo3Fe8Ru", "space_group": "P3m1", "property": "electric field gradients and quadrupole couplings", "method": {"name": "r²SCAN", "program": "dft", "known_error": "In our tests on 74 crystals, none a known magnet or with a U, 83 quadrupole couplings lay typically 10% from the measured ones, but small ones can be far off, and in four salts with nearly degenerate d orbitals Fe's Mössbauer splittings were mostly 1.6 to 3 times too large."}, "notes": ["The gradients are for atoms at rest. Vzz is the tensor's principal value of largest size. A coupling is the size of eQVzz/h, for the isotope's tabulated quadrupole moment Q (Stone, IAEA, INDC(NDS)-0833, 2021). A site's number counts its element's sites in the structure's order.", "The gradients are those of the magnetic state, whose order, uneven filling of the orbitals or slight distortion can give a site a gradient or an asymmetry that the structure's symmetry forbids. Where it makes a site's atoms differ, the largest is given. An NQR line leaves out the hyperfine field of that order, which would split it.", "The remaining notes are on the crystal's structure and ground state.", "r²SCAN puts the magnetic metals Cr, Fe and Co too low in energy beside many of their compounds, so one that has been made can seem unstable, most of all where that element is among its competing phases.", "r²SCAN can give a metal moments that are too large, or that the real one lacks, and can choose the wrong order."], "caution": "Some of these results are doubtful; see the notes after them.", "structure": {"cell": {"a": 4.796, "c": 7.771}, "sites": [["Mo", "1a", 0, 0, 0], ["Mo", "1a", 0, 0, 0.3731], ["Mo", "1b", "1/3", "2/3", 0.4987], ["Fe", "1c", "2/3", "1/3", 0.4358], ["Fe", "1c", "2/3", "1/3", 0.9362], ["Fe", "3d", 0.4968, 0.5032, 0.1846], ["Fe", "3d", 0.8363, 0.1637, 0.6883], ["Ru", "1b", "1/3", "2/3", 0.8774]], "relaxed_in": "r²SCAN", "starting_structure": "a calculated one from the Alexandria database"}, "values": {"sites": {"Mo1": {"Vzz_1e21_V_per_m2": -3.22, "asymmetry": 0.0, "Vzz_axis": "along c (towards a neighbouring Mo)", "isotope": "95Mo", "quadrupole_coupling_size_MHz": 1.71, "highest_NQR_line_MHz": 0.513}, "Mo2": {"Vzz_1e21_V_per_m2": -1.47, "asymmetry": 0.0, "Vzz_axis": "along c (towards a neighbouring Mo)", "isotope": "95Mo", "quadrupole_coupling_size_MHz": 0.782, "highest_NQR_line_MHz": 0.235}, "Mo3": {"Vzz_1e21_V_per_m2": 1.67, "asymmetry": 0.0, "Vzz_axis": "along c (towards a neighbouring Ru)", "isotope": "95Mo", "quadrupole_coupling_size_MHz": 0.886, "highest_NQR_line_MHz": 0.266}, "Fe1": {"Vzz_1e21_V_per_m2": -4.82, "asymmetry": 0.0}, "Fe2": {"Vzz_1e21_V_per_m2": -5.37, "asymmetry": 0.0}, "Fe3": {"Vzz_1e21_V_per_m2": -3.8, "asymmetry": 0.09}, "Fe4": {"Vzz_1e21_V_per_m2": -4.62, "asymmetry": 0.2}, "Ru": {"Vzz_1e21_V_per_m2": 0.54, "asymmetry": 0.0, "isotope": "101Ru", "quadrupole_coupling_size_MHz": 5.95, "highest_NQR_line_MHz": 1.79}}}, "ground_state": {"method": "r²SCAN", "program": "dft", "energy_above_hull_meV_per_atom": 155, "magnetic_order": "ferromagnetic"}, "notes_on_the_results": {"notes": ["By Löwdin's projections, Mo1's d orbitals hold 5.37 electrons, and dxy + dx²−y² − (dxz + dyz)/2 − dz² is −0.12, with z along the axis of Vzz; Mo2's d orbitals hold 5.41 electrons, and dxy + dx²−y² − (dxz + dyz)/2 − dz² is −0.03, with z along the axis of Vzz; Mo3's d orbitals hold 5.39 electrons, and dxy + dx²−y² − (dxz + dyz)/2 − dz² is +0.08, with z along the axis of Vzz. These counts move charge from anions to cations, so they compare only between sites with like neighbours, and to about 0.03 electron. A positive imbalance makes Vzz more positive, but uneven p orbitals, which aren't counted, often outweigh it.", "At Fe1, Fe2, Fe3, Fe4 and Ru, a coarser mesh of k-points may change the gradient by up to a quarter, or by 0.04 × 10²¹ V/m² where it is small.", "The remaining notes are on the crystal's structure and ground state.", "The ground state leaves out spin–orbit coupling, which is strong on Ru, and can change or remove the moments, and with them the order and any gap."]}, "run_times": {"this_property": ["r²SCAN single point with electric field gradients, 2 runs (12 atoms, spin-polarised): 68 s (1,352 k-points) and 1.9 min (756 k-points) on 16 vCPUs.", "r²SCAN single point (12 atoms, 864 k-points, spin-polarised): 2.6 min on 16 vCPUs (Intel Xeon).", "Together these used 89 vCPU-minutes."]}}